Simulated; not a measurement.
{"formula": "Fe6AlGe", "space_group": "P4/mmm", "property": "electric field gradients and quadrupole couplings", "method": {"name": "r²SCAN", "program": "dft", "known_error": "In our tests on 74 crystals, none a known magnet or with a U, 83 quadrupole couplings lay typically 10% from the measured ones, but small ones can be far off, and in four salts with nearly degenerate d orbitals Fe's Mössbauer splittings were mostly 1.6 to 3 times too large."}, "notes": ["The gradients are for atoms at rest. Vzz is the tensor's principal value of largest size. A coupling is the size of eQVzz/h, for the isotope's tabulated quadrupole moment Q (Stone, IAEA, INDC(NDS)-0833, 2021). A site's number counts its element's sites in the structure's order.", "The gradients are those of the magnetic state, whose order, uneven filling of the orbitals or slight distortion can give a site a gradient or an asymmetry that the structure's symmetry forbids. Where it makes a site's atoms differ, the largest is given. An NQR line leaves out the hyperfine field of that order, which would split it.", "The remaining notes are on the crystal's structure and ground state.", "r²SCAN puts the magnetic metals Cr, Fe and Co too low in energy beside many of their compounds, so one that has been made can seem unstable, most of all where that element is among its competing phases.", "r²SCAN can give a metal moments that are too large, or that the real one lacks, and can choose the wrong order."], "caution": "Some of these results are doubtful; see the notes after them.", "values": {"sites": {"Fe1": {"Vzz_1e21_V_per_m2": -2.94, "asymmetry": 0.0}, "Fe2": {"Vzz_1e21_V_per_m2": 0.37, "asymmetry": 0.0}, "Fe3": {"Vzz_1e21_V_per_m2": 2.0, "asymmetry": 0.86}, "Al": {"Vzz_1e21_V_per_m2": 0.12, "asymmetry": 0.0, "Vzz_axis": "along c", "isotope": "27Al", "quadrupole_coupling_size_MHz": 0.408, "highest_NQR_line_MHz": 0.122}, "Ge": {"Vzz_1e21_V_per_m2": 0.63, "asymmetry": 0.0, "isotope": "73Ge", "quadrupole_coupling_size_MHz": 2.98, "highest_NQR_line_MHz": 0.497}}}, "structure": {"cell": {"a": 3.858, "c": 6.522}, "sites": [["Fe", "1a", 0, 0, 0], ["Fe", "1d", 0.5, 0.5, 0.5], ["Fe", "4i", 0, 0.5, 0.2494], ["Al", "1b", 0, 0, 0.5], ["Ge", "1c", 0.5, 0.5, 0]], "relaxed_in": "r²SCAN", "starting_structure": "a calculated one from the Open Quantum Materials Database"}, "ground_state": {"method": "r²SCAN", "program": "dft", "energy_above_hull_meV_per_atom": 32, "magnetic_order": "ferromagnetic"}, "notes_on_the_results": {"notes": ["By Löwdin's projections, Al's p orbital along the axis of Vzz holds 0.98 electrons, and the two across it 0.96 each on average. These counts move charge from anions to cations, so they compare only between sites with like neighbours, and to about 0.03 electron. In our tests an imbalance of under 0.2 electron followed the gradient poorly.", "At Fe1, Fe2, Fe3 and Ge, a coarser mesh of k-points may change the gradient by up to a quarter, or by 0.04 × 10²¹ V/m² where it is small.", "Where the asymmetry is near 1, Vzz's sign and axis say little.", "The remaining notes are on the crystal's structure and ground state.", "Another structure of this formula, one built by analogy with a form of Ni₆AlGe, in space group P4/mmm too but with its atoms arranged differently, lies 27 meV per atom below the crystal."]}, "run_times": {"this_property": ["r²SCAN single point with electric field gradients, 2 runs (8 atoms, spin-polarised): 34 s (1,960 k-points) and 58 s (4,050 k-points) on 16 vCPUs (AMD EPYC).", "r²SCAN single point (8 atoms, 968 k-points, spin-polarised): 74 s on 4 vCPUs (AMD EPYC).", "Together these used 29 vCPU-minutes."]}}